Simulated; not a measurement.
{"formula": "VMoPt4", "space_group": "P4/mmm", "property": "orbital make-up of the electronic states", "method": {"name": "r²SCAN, with Löwdin's projections of the states", "program": "our DFT code", "known_error": "In our tests on 61 crystals, our DFT code and VASP agreed within 0.05 eV on a centre and 1 point on a share nine times in ten, but another choice of orbitals often changes a share by 10 to 60% of itself, and typically moves a centre by 0.1 eV, or by 0.3 for an early metal's d and 0.7 for a metal's p."}, "notes": ["Our DFT code projects the states on free atoms' orbitals, made orthogonal by Löwdin's method, and our own script averages over energy, so counts and shares are approximate.", "A shell's centre is the mean energy of the middle 80% of its filled states, over all its element's atoms, and its marks are the means around their 10% and 90% points. Its count includes its share of the bonds, so a formally empty shell has one too.", "Energies are from the Fermi level, and states are counted down to −12 eV, or −17 for V 3d and Mo 4d. A shell may have gaps between its marks, so its centre is a mean and needn't be a level. Weight in a distant band can pull a mark far out, and the centre too.", "Densities of states are of both spins, and are converged to about 5%, except beside narrow peaks and in dips. Those at the Fermi level are averaged over about 0.1 eV, so beside a steep edge they take in its tail.", "The rest of the states lies in shells that aren't named, such as most elements' outer s, or in no orbital, as between the atoms. Most metals' empty p shells aren't projected on, so their neighbours' counts and shares take in part of that weight.", "These states are calculated without spin–orbit coupling, which would split Pt 5d."], "caution": "The crystal's structure or ground state is in some doubt; see the notes after the results.", "structure": {"cell": {"a": 2.744, "c": 11.889}, "sites": [["V", "1a", 0, 0, 0], ["Mo", "1d", 0.5, 0.5, 0.5], ["Pt", "2g", 0, 0, 0.3374], ["Pt", "2h", 0.5, 0.5, 0.1556]], "relaxed_in": "r²SCAN", "starting_structure": "a calculated one from the Alexandria database"}, "values": {"filled_shells": {"V 3d": {"electrons_per_atom": 3.8, "centre_eV": -1.95, "lower_mark_eV": -5.0, "upper_mark_eV": -0.2}, "Mo 4d": {"electrons_per_atom": 5.2, "centre_eV": -3.22, "lower_mark_eV": -6.3, "upper_mark_eV": -0.6}, "Pt 5d": {"electrons_per_atom": 8.9, "centre_eV": -3.86, "lower_mark_eV": -6.2, "upper_mark_eV": -1.5}}, "states_at_the_fermi_level_per_eV_per_atom": 0.63, "mean_states_per_eV_per_atom_in_ranges_from_the_fermi_level": {"−1.5 to 0 eV": 0.83, "−0.3 to 0 eV": 0.71, "0 to 0.3 eV": 0.53, "0 to 1.5 eV": 0.7}, "shares_at_the_fermi_level_percent": {"Pt 5d": 38, "V 3d": 34, "Mo 4d": 20, "the rest": 9}, "states_at_the_fermi_level_per_eV_per_atom_of_its_element": {"V 3d": 1.27, "Mo 4d": 0.74, "Pt 5d": 0.35}}, "ground_state": {"method": "r²SCAN", "program": "our DFT code", "energy_above_hull_meV_per_atom": 26, "magnetic_order": "antiferromagnetic"}, "notes_on_the_results": {"notes": ["Within 1.5 eV of the Fermi level the density of states, per eV and atom and averaged over about 0.1 eV, is highest (1.15) at the lower end of that range. Within 1.5 eV of the Fermi level it is lowest (0.51) at +0.10 eV.", "The remaining notes are on the crystal's structure and ground state.", "Only some starts reach its moments, and DFT often gives such a metal moments that the real one lacks, so this one's may not be real."]}, "run_times": {"this_property": ["Our DFT code, r²SCAN single point with density of states (24 atoms, 9×9×9 k-mesh, 17×17×17 k-mesh for the density of states, spin-polarised): 5.0 min on 16 vCPUs (AMD EPYC)."]}}